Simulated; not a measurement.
{"formula": "Ca3SiN", "space_group": "Pm-3m", "property": "plasma frequency and Fermi velocity", "method": {"name": "r²SCAN", "program": "The DFT code and BoltzTraP2 26.3.1", "known_error": "In our tests on 28 metals, its plasma frequencies missed the measured ones by 13% in the median and were mostly too high, most of all in the magnets Fe and FeSn, at 1.7 and 2.6 times the measured."}, "notes": ["BoltzTraP2 interpolated the bands from 85 irreducible k-points. The sums over the Fermi surface are at 300 K, without spin–orbit coupling. The plasma frequency is Drude's, unscreened. All electrons are taken to have one mean free path λ, which isn't calculated. Correlations that make electrons heavier are left out.", "These are the figures of the magnetic order that is given, and can change much with that order."], "caution": "The crystal's structure or ground state is in some doubt; see the notes after the results.", "values": {"plasma_frequency_eV": 2.89, "rms_fermi_velocity_1e5_m_per_s": 3.47, "resistivity_times_mean_free_path_1e-16_ohm_m2": 22.2, "spin_polarisation_of_current_percent": -33}, "structure": {"cell": {"a": 4.786}, "sites": [["Ca", "3c", 0, 0.5, 0.5], ["Si", "1a", 0, 0, 0], ["N", "1b", 0.5, 0.5, 0.5]], "relaxed_in": "r²SCAN", "starting_structure": "a calculated one from the Alexandria database"}, "ground_state": {"method": "r²SCAN", "program": "dft", "energy_above_hull_meV_per_atom": 78, "magnetic_order": "ferromagnetic"}, "notes_on_the_results": {"notes": ["The mean plasma frequency is 1.68 eV for the majority spin and 2.35 eV for the minority spin, which add in squares. In these sums the two spins have 0.15 and 0.43 states per eV and atom, with root-mean-square velocities of 3.94 and 3.28 × 10⁵ m/s. With one relaxation time, the current's spin polarisation is 33%, in favour of the minority spin.", "The remaining notes are on the crystal's structure and ground state.", "DFT often gives a metal weak moments that the real one lacks, so this one's may not be real."]}, "run_times": {"this_property": ["r²SCAN single point with band energies, 2 runs (5 atoms, 864 k-points, spin-polarised): 13 s (bands at 40 k-points) and 18 s (bands at 85 k-points) on 4 vCPUs (Intel Xeon).", "r²SCAN single point with band energies (5 atoms, 864 k-points, bands at 320 k-points, spin-polarised): 8 s on 16 vCPUs (AMD EPYC).", "BoltzTraP2, band interpolation and Boltzmann transport, 2 runs (5 atoms, 6 bands): 7 s (85 irreducible k-points) and 8 s (40 irreducible k-points) on 4 vCPUs (AMD EPYC).", "Together these used 5.2 vCPU-minutes."]}}